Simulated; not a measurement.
{"molecule": "HfF2", "what": "How hafnium difluoride ionises, takes up an electron and breaks into ions, in the gas", "formula": "F2Hf", "about": "Each species is calculated as one molecule in vacuum, in its lowest form found. Molecules are chosen to fill series, and some have never been made.", "series": ["The ions of MF2, in the gas", "The ions of HfFX, in the gas", "The ions of HfX2, in the gas", "The ions of HfCpₙF2, in the gas", "The ions of HfCp₂₋ₙFₙ, in the gas", "The ions of HfHₙF2, in the gas", "The ions of HfH₂₋ₙFₙ, in the gas", "The ions of HfMe₂₋ₙFₙ, in the gas", "The ions of HfFₙ, in the gas", "The ions of HfF2Clₙ, in the gas", "The ions of HfF₂₋ₙClₙ, in the gas", "The ions of HfF₂₋ₙ(NH2)ₙ, in the gas", "The ions of HfF2(NMe2)ₙ, in the gas", "The ions of HfF₂₋ₙ(NMe2)ₙ, in the gas", "The ions of HfF2(OH)ₙ, in the gas", "The ions of HfF₂₋ₙ(OH)ₙ, in the gas", "Ions by the loss of F from MF2, in the gas", "Ions by the loss of F from HfFX, in the gas", "Ions by the loss of X from HfFX, in the gas", "Ions by the loss of X from HfX2, in the gas", "Ions by the loss of F from HfCpₙF2, in the gas", "Ions by the loss of F from HfHₙF2, in the gas", "Ions by the loss of F from HfFₙ, in the gas", "Ions by the loss of F from HfF2Clₙ, in the gas", "Ions by the loss of F from HfF2(NMe2)ₙ, in the gas", "Ions by the loss of F from HfF2(OH)ₙ, in the gas"], "method": {"program": "PySCF 2.15.1, with density fitting. Our own code converges most of its orbitals, by direct minimisation, moves the atoms, and does some of its sums in a faster order.", "structures": "Relaxed in ωB97X-D3(BJ) and def2-TZVP (def2-SVP on C and H past 12 atoms), with core potentials beyond Kr, and with diffuse s and p functions for an anion. Differences of its forces gave the harmonic vibrations. Hirshfeld's charges and spins rest on spherical, spin-restricted Hartree–Fock atoms in their ground configurations, with fractional fillings.", "search": "A neutral's shapes, conformers and spins were searched with the learned potential OrbMol-v2, and then with DFT. Each ion was relaxed in its likely spins, first in def2-SVP, from the neutral's structure, from forms that the potential proposed and, with up to 8 atoms, from stretched and bent ones. It's the lowest form that any start reached, even if its bonds changed. Other isomers weren't searched for, and may lie lower.", "energies": "Differences of single points on those structures, with all electrons and scalar relativity (X2C), in x2c-TZVPPall with diffuse s, p and d functions (on H, x2c-TZVPall with a diffuse s). Each electronic state is the lowest found in ωB97X-D3(BJ), and the other methods start from it. Open shells are unrestricted, and so is a singlet where that was found to lower it. The main method is ωB97M-V, whose VV10 term is added after convergence, and B2GP-PLYP is a double hybrid. Each species has the spin that is lowest in ωB97M-V, unless all three other functionals put another lower. PBE0, and r²SCAN more so, tend to spread a hole or an extra electron too widely, which makes such ions too stable. An anion counts only if it holds its electron, in ωB97M-V and at its own structure, since the energy of one that doesn't depends on the basis.", "CCSD(T)": "On BHandHLYP's determinant of the same state, in x2c-QZVPPall with diffuse s to f functions (on H, x2c-TZVPPall with diffuse s and p). The empty orbitals are cut to the natural ones with fillings over about 10⁻⁴, and MP2 adds the rest. The valence is correlated, with the outer core of groups 1 to 12 and the filled d shell of groups 13 and 14. It isn't extrapolated to a complete basis.", "shared_terms": "Every method's value includes the same spin–orbit shift, from two-component X2C with Boettger's screening, in a split-valence basis, with 30% exact and 70% non-collinear Slater exchange, whose spin part is scaled where a transition metal's spin would otherwise change. In tests that scaling itself lowered a state by up to 0.14 eV (2% of an ionisation energy), and which states had it isn't recorded. The shift can also miss much of a degenerate level's lowering, which matters most in small radicals of heavy metals. Adiabatic values and thresholds are for 0 K, with the same unscaled zero-point energies. Vertical ones have none. An affinity is positive where the anion lies below the neutral.", "neutrals_whose_search_was_refined_in_PBE0-D3(BJ)_in_dft": ["HfF2", "HfF"]}, "checks_against_measurements": ["On 24 measured vertical ionisation energies of transition metals' compounds (d⁰ and d¹⁰ halides and oxides, metallocenes and two carbonyls), ωB97M-V is off by a mean of 0.22 eV (2.3%), which passes the limit of 5% that was set beforehand, as do its trends. It had no case like this one, so this counts as unchecked.", "On 23 measured adiabatic ionisation energies of transition metals' compounds (small oxides, carbonyls, Cp compounds and three monofluorides), ωB97M-V is off by a mean of 0.22 eV (2.9%), which passes the limit of 5% that was set beforehand, as do its trends. It had no case like this one, so this counts as unchecked.", "On 36 measured adiabatic electron affinities of transition metals' compounds (mostly oxides and carbonyls, with only two halides), ωB97M-V is off by a mean of 0.20 eV (9.8%), which passes the limit of 12% that was set beforehand, as do its trends. It had no case like this one, so this counts as unchecked.", "On 14 measured vertical detachment energies (two thirds of them of metal halides' closed-shell anions), ωB97M-V is off by a mean of 0.13 eV (2.7%), but that is too few to judge. It gave no value for 1 more. Its mean signed error is -2.0%, and its largest is 0.22 eV. Its differences between related molecules are 17% off, and 5 of the 5 that are clearly not zero have the right sign. The other methods' mean errors are PBE0-D3(BJ) 11.1% on 14, r²SCAN-D4 15.0% on 14, B2GP-PLYP-D3(BJ) 5.4% on 14, CCSD(T) 1.2% on 14.", "On 16 measured thresholds of dissociative ionisation (of halomethanes, three hydrides and three carbonyls), ωB97M-V is off by a mean of 0.25 eV (2.1%), which passes the limit of 3% that was set beforehand, as do its trends. It had no case like this one, so this counts as unchecked.", "Vertical affinities and the other thresholds have no check of their own."], "check_of_the_search": "120 of these molecules, of up to 25 atoms, were drawn at random and calculated again from other starts, with twice the search. Of 63 main-group ones, 59 kept their ionisation energies and adiabatic affinity within 0.05 eV (about 0.5% of an ionisation energy), and in 1 a value changed by over 0.2 eV or only one search found the ion. Of 57 with a transition metal, 54 kept their ionisation energies and adiabatic affinity within 0.05 eV (about 0.5% of an ionisation energy), and in none a value changed by over 0.2 eV or only one search found the ion.", "check_in_a_second_code": "Psi4 1.11 repeated ωB97M-V's single points for 56 small molecules drawn at random, from its own first guess and with no search for the electronic state. Of 99 adiabatic ionisation energies and affinities, 88 agree within 0.02 eV (about 0.2% of an ionisation energy, or 1% of an affinity), and 9 differ by over 0.1 eV. In 8 of those Psi4's total energies are the higher, as they would be if it stopped in a higher state. The median difference is 0.3 meV. ", "doubts": ["Some of these results are doubtful; see the notes after them."], "ionisation": {"vertical_ionisation_energy": {"eV": {"ωB97M-V": 8.05, "PBE0-D3(BJ)": 7.84, "r²SCAN-D4": 7.84, "B2GP-PLYP-D3(BJ)": 7.94, "CCSD(T)": 8.1}, "agreement": "They agree on its sign, and span 0.26 eV (3% of ωB97M-V's).", "of_which_eV": {"spin–orbit": 0.05}}, "adiabatic_ionisation_energy": {"eV": {"ωB97M-V": 7.78, "PBE0-D3(BJ)": 7.52, "r²SCAN-D4": 7.48, "B2GP-PLYP-D3(BJ)": 7.68, "CCSD(T)": 7.86}, "agreement": "They agree on its sign, and span 0.38 eV (5% of ωB97M-V's).", "of_which_eV": {"zero-point": 0.02, "spin–orbit": 0.03}}, "the_ion's_relaxation_from_the_neutral's_structure_in_ωB97M-V_eV": -0.26, "the_orbital_that_is_emptied_in_ωB97M-V": {"percent_on": {"Hf 6s": 72, "Hf 5d": 21, "beyond the free atoms' filled and partly filled shells": 5}, "rms_radius_Å": 1.8, "without_that_electron_it_is_a": "doublet"}}, "attachment": {"vertical_electron_affinity": {"eV": {"ωB97M-V": 0.65, "PBE0-D3(BJ)": 0.87, "r²SCAN-D4": 0.82, "B2GP-PLYP-D3(BJ)": 0.68, "CCSD(T)": 0.62}, "agreement": "They agree on its sign, and span 0.25 eV (38% of ωB97M-V's).", "of_which_eV": {"spin–orbit": 0.07}}, "adiabatic_electron_affinity": {"eV": {"ωB97M-V": 0.79, "PBE0-D3(BJ)": 0.91, "r²SCAN-D4": 0.85, "B2GP-PLYP-D3(BJ)": 0.83, "CCSD(T)": 0.77}, "agreement": "They agree on its sign, and span 0.14 eV (18% of ωB97M-V's).", "of_which_eV": {"zero-point": 0.02, "spin–orbit": 0.03}}, "anion's_vertical_detachment_energy": {"eV": {"ωB97M-V": 1.04, "PBE0-D3(BJ)": 1.16, "r²SCAN-D4": 1.14, "B2GP-PLYP-D3(BJ)": 1.09, "CCSD(T)": 1.12}, "agreement": "They agree on its sign, and span 0.12 eV (12% of ωB97M-V's).", "of_which_eV": {"spin–orbit": 0.05}}, "the_ion's_relaxation_from_the_neutral's_structure_in_ωB97M-V_eV": -0.16, "the_extra_electron's_orbital_in_the_relaxed_anion_in_ωB97M-V": {"percent_on": {"Hf 5d": 93, "beyond the free atoms' filled and partly filled shells": 6}, "rms_radius_Å": 1.6, "without_that_electron_it_is_a": "singlet"}}, "breaking": {"a_threshold_is": "The least energy that an electron has to bring, for two parts at rest in their lowest forms. An ion can appear later than that, since no barrier or rate of breaking is calculated, and attachment happens only at the molecule's resonances, which aren't calculated either. A negative threshold means that the step gives out energy. To break a bond into neutrals or an ion pair, an electron usually has to excite the molecule first, which can take several eV more than the energy given. Only the breaks that are listed were calculated, and another, such as one within a ligand or the loss of H2 or HX, may need less.", "breaks": [{"parts": [{"species": "HfF", "name": "hafnium monofluoride", "spins": {"HfF": "doublet", "HfF⁺": "singlet", "HfF⁻": "triplet"}, "in_ωB97M-V_eV": {"adiabatic ionisation energy": 7.15, "adiabatic electron affinity": -0.01}}, {"species": "F", "name": "fluorine atom", "spins": {"F": "doublet", "F⁺": "triplet", "F⁻": "singlet"}, "in_ωB97M-V_eV": {"adiabatic ionisation energy": 17.43, "adiabatic electron affinity": 3.34}}], "thresholds": [{"bond dissociation energy at 0 K": "HfF2 → HfF + F", "eV": {"ωB97M-V": 6.71, "PBE0-D3(BJ)": 6.58, "r²SCAN-D4": 6.85, "B2GP-PLYP-D3(BJ)": 6.75, "CCSD(T)": 6.8}, "agreement": "They agree on its sign, and span 0.27 eV (4% of ωB97M-V's).", "of_which_eV": {"zero-point": -0.05, "spin–orbit": -0.09}}, {"dissociative ionisation": "e⁻ + HfF2 → HfF⁺ + F + 2 e⁻", "eV": {"ωB97M-V": 13.86, "PBE0-D3(BJ)": 13.7, "r²SCAN-D4": 13.87, "B2GP-PLYP-D3(BJ)": 13.9, "CCSD(T)": 14.02}, "agreement": "They agree on its sign, and span 0.32 eV (2% of ωB97M-V's).", "of_which_eV": {"zero-point": -0.04, "spin–orbit": -0.04}, "dissociation_energy_of_HfF2⁺_into_these_in_ωB97M-V_eV": 6.08}, {"dissociative ionisation": "e⁻ + HfF2 → HfF + F⁺ + 2 e⁻", "eV": {"ωB97M-V": 24.14, "PBE0-D3(BJ)": 24.01, "r²SCAN-D4": 24.38, "B2GP-PLYP-D3(BJ)": 24.12, "CCSD(T)": 24.13}, "agreement": "They agree on its sign, and span 0.37 eV (2% of ωB97M-V's).", "of_which_eV": {"zero-point": -0.05, "spin–orbit": -0.09}, "dissociation_energy_of_HfF2⁺_into_these_in_ωB97M-V_eV": 16.36}, {"dissociative attachment": "e⁻ + HfF2 → HfF⁻ + F", "eV": {"ωB97M-V": 6.72, "PBE0-D3(BJ)": 6.36, "r²SCAN-D4": 6.56, "B2GP-PLYP-D3(BJ)": 6.71, "CCSD(T)": 6.69}, "agreement": "They agree on its sign, and span 0.36 eV (5% of ωB97M-V's).", "of_which_eV": {"zero-point": -0.05, "spin–orbit": 0.0}, "dissociation_energy_of_HfF2⁻_into_these_in_ωB97M-V_eV": 7.51}, {"dissociative attachment": "e⁻ + HfF2 → HfF + F⁻", "eV": {"ωB97M-V": 3.37, "PBE0-D3(BJ)": 3.36, "r²SCAN-D4": 3.57, "B2GP-PLYP-D3(BJ)": 3.4, "CCSD(T)": 3.46}, "agreement": "They agree on its sign, and span 0.21 eV (6% of ωB97M-V's).", "of_which_eV": {"zero-point": -0.05, "spin–orbit": -0.09}, "dissociation_energy_of_HfF2⁻_into_these_in_ωB97M-V_eV": 4.17}, {"ion pair": "e⁻ + HfF2 → HfF⁺ + F⁻ + e⁻", "eV": {"ωB97M-V": 10.52, "PBE0-D3(BJ)": 10.48, "r²SCAN-D4": 10.59, "B2GP-PLYP-D3(BJ)": 10.55, "CCSD(T)": 10.68}, "agreement": "They agree on its sign, and span 0.20 eV (2% of ωB97M-V's).", "of_which_eV": {"zero-point": -0.04, "spin–orbit": -0.04}}]}], "notes": ["In ωB97M-V the lowest dissociative ionisation here is e⁻ + HfF2 → HfF⁺ + F + 2 e⁻, at 13.86 eV. It's the lowest in the other methods too.", "In ωB97M-V the lowest dissociative attachment here is e⁻ + HfF2 → HfF + F⁻, at 3.37 eV. It's the lowest in the other methods too."]}, "structures": [{"species": "HfF2", "spin": "singlet", "in_ωB97X-D3(BJ)": {"parts": [{"part": "Hf", "count": 1, "Hirshfeld_charge_e": 0.54}, {"part": "F", "count": 2, "distances_Å": {"Hf–F": 1.89}, "Hirshfeld_charge_e": -0.27}], "angles_degrees": {"F–Hf–F": [129]}, "zero_point_energy_eV": 0.087, "harmonic_wavenumbers_cm⁻¹": "91 650 658", "atoms_Å": "Hf 0.000 0.000 0.000; F -0.389 0.522 1.775; F 1.225 -1.296 -0.627"}}, {"species": "HfF2⁺", "spin": "doublet", "⟨S²⟩_in_ωB97M-V": 0.75, "starts_relaxed": {"by the learned potential": 18, "by DFT": 7}, "in_ωB97X-D3(BJ)": {"parts": [{"part": "Hf", "count": 1, "Hirshfeld_charge_e": 1.34, "Hirshfeld_spin": 0.98}, {"part": "F", "count": 2, "distances_Å": {"Hf–F": 1.833}, "Hirshfeld_charge_e": -0.17, "Hirshfeld_spin": 0.01}], "angles_degrees": {"F–Hf–F": [109]}, "zero_point_energy_eV": 0.103, "harmonic_wavenumbers_cm⁻¹": "166 734 756", "atoms_Å": "Hf 0.000 0.000 0.000; F -0.323 0.132 1.799; F 1.091 -1.442 -0.298"}}, {"species": "HfF2⁻", "spin": "doublet", "⟨S²⟩_in_ωB97M-V": 0.76, "spins_relaxed": ["doublet", "quartet"], "starts_relaxed": {"by the learned potential": 36, "by DFT": 9}, "in_ωB97X-D3(BJ)": {"parts": [{"part": "Hf", "count": 1, "Hirshfeld_charge_e": -0.25, "Hirshfeld_spin": 0.99}, {"part": "F", "count": 2, "distances_Å": {"Hf–F": 1.98}, "Hirshfeld_charge_e": -0.38, "Hirshfeld_spin": 0.0}], "angles_degrees": {"F–Hf–F": [169]}, "zero_point_energy_eV": 0.068, "harmonic_wavenumbers_cm⁻¹": "15 524 551", "atoms_Å": "Hf 0.000 0.000 0.000; F -0.904 0.936 1.493; F 1.121 -1.076 -1.227"}}], "notes_on_the_results": {"doubts": ["In ωB97M-V, HfF⁺ is a mixture of spins (⟨S²⟩ is 0.38, against 0.00 for a pure singlet), and no energy is corrected for that.", "In the reference determinant of CCSD(T), HfF2 at the anion's structure is a mixture of spins (⟨S²⟩ is 0.47, against 0.00 for a pure singlet), which makes CCSD(T) less sure."]}, "run_times": ["ωB97X-D3(BJ) relaxations of a neutral species, with its vibrations, and its single points in four functionals and with spin–orbit coupling, and its ions at that structure, its Hartree–Fock orbitals and its dipole in small fields, in PySCF, 3 runs (1 to 3 atoms): 14 to 363 s each on 4 vCPUs (AMD EPYC).", "CCSD(T) in a quadruple-zeta basis, in PySCF, 3 runs (3 atoms): 149 to 410 s each on 8 vCPUs (AMD EPYC).", "search over the ions' shapes, conformers and spins, with the learned potential OrbMol-v2 (3 atoms): 18 s on 4 vCPUs (AMD EPYC).", "ωB97X-D3(BJ) relaxations of a cation, with its vibrations, and its single points in four functionals and with spin–orbit coupling, in PySCF, 3 runs (1 to 3 atoms): 10 to 204 s each on 4 vCPUs (AMD EPYC).", "ωB97X-D3(BJ) relaxations of an anion, with its vibrations, and its single points in four functionals and with spin–orbit coupling, in PySCF, 3 runs (1 to 3 atoms): 13 to 388 s each on 4 vCPUs (AMD EPYC).", "CCSD(T) in a quadruple-zeta basis, in PySCF, 6 runs (1 to 2 atoms): 7 to 181 s each on 4 vCPUs (AMD EPYC).", "a repeat of a neutral's Hartree–Fock orbitals, in PySCF (3 atoms): 7 s on 16 vCPUs (AMD EPYC).", "a repeat of two charges' ωB97M-V single points, for the orbital between them, in PySCF (3 atoms): 32 s on 4 vCPUs (AMD EPYC)."]}